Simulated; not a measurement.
{"formula": "Rb3PrNd2Te6", "space_group": "C2/m", "property": "refractive index and optical absorption", "method": {"name": "r²SCAN+rVV10 by independent particles, moved to HSE06's gap, without excitons, local fields, phonons or spin–orbit coupling", "program": "our DFT code", "known_error": "We have no test with 4f electrons held in the core, and in our tests on 54 other crystals with direct gaps over 1.2 eV, it missed the refractive index measured below the gap by 3% on average."}, "notes": ["If p, d or f levels of Te form a band edge, spin–orbit coupling mixes them, which can brighten a weak or forbidden transition, though not one that parity forbids, and can shrink the spread between polarisations. The 4f electrons of Pr and Nd are held in the core, so every transition from or to them is missing, and the real crystal can absorb light below these onsets.", "The onsets share the error of HSE06's gap. In our tests on six semiconductors with 4f electrons in the core, HSE06's gap was narrower than the measured one, mostly an edge of absorption, by 0.35 eV on average and by up to 0.6.", "Coordinates of k are in the reciprocal axes of the conventional cell.", "The remaining notes are on the crystal's structure and ground state.", "Pr and Nd are calculated as trivalent, with their 4f electrons held in the core, so those moments and levels are left out. Their PAW files are pslibrary's, regenerated with an added f projector that was set by agreement with VASP.", "The gap in r²SCAN+rVV10 is typically 20 to 30% too narrow, by our tests.", "With spin–orbit coupling a gap in r²SCAN+rVV10 is usually too narrow, so it needn't be nearer the real one than the gap without.", "The ground state's values with spin–orbit coupling are our DFT code's without it, plus the changes that VASP finds in r²SCAN, since our DFT code can't add it with our PAW files that hold 4f electrons in the core."], "caution": "Some of these results are doubtful; see the notes after them.", "structure": {"cell": {"a": 8, "b": 13.857, "c": 8.862, "beta": 107.51}, "sites": [["Rb", "2a", 0, 0, 0], ["Rb", "4g", 0, 0.3339, 0], ["Pr", "2d", 0, 0.5, 0.5], ["Nd", "4h", 0, 0.1667, 0.5], ["Te", "4i", 0.2344, 0, 0.7086], ["Te", "8j", 0.2372, 0.3324, 0.7088]], "relaxed_in": "r²SCAN+rVV10", "starting_structure": "a calculated one from the Alexandria database"}, "values": {"refractive_index_at_long_wavelengths": 2.48, "electronic_permittivity": 6.16, "refractive_index_at_589_nm": 2.82, "refractive_index_at_589_nm_by_polarisation": {"perpendicular to the ab plane": 2.6, "along b": 2.92, "along a": 2.92}, "birefringence_at_long_wavelengths": 0.169, "birefringence_at_589_nm": 0.322, "abbe_number": null, "onset_of_direct_absorption_at_1_per_μm_eV": 2.63, "onset_above_band_gap_eV": 0.72, "onset_of_direct_absorption_at_10_per_μm_eV": 2.76, "direct_absorption_at_589_nm_per_μm": 0, "efficiency_of_an_ideal_solar_cell_0.5_μm_thick_by_direct_absorption_percent": 7.0}, "ground_state": {"method": "r²SCAN+rVV10", "program": "our DFT code", "energy_above_hull_meV_per_atom": 0, "magnetic_order_without_4f_moments": "none"}, "notes_on_the_results": {"notes": ["Every transition is moved up by 0.41 eV, which makes the least direct gap 2.45 eV, as in HSE06. The band gap in HSE06 is 1.91 eV, and without phonons nothing is absorbed between the two.", "The transition across r²SCAN+rVV10's least direct gap, at a point near k = (0, 0.86, 0), is forbidden or nearly so: its Kane energy 2|p|²/m is under 0.01 eV. The first transition at that point whose mean Kane energy is 1 eV or more lies 0.32 eV higher.", "Some polarisation reaches 1 per μm at 2.62 eV, and at 2.73 eV all of them do, a spread of 0.11 eV. The first polarisation lies along a and the last perpendicular to the ab plane, 90° apart.", "Up to 9 eV, the mean ε₂, smoothed by 0.1 eV, has peaks of 11 at 3.1 eV and 8.9 at 5.6 eV.", "The mean index rises by 0.5150 from 656 to 486 nm, for an Abbe number of 3.5, which doesn't count, since the crystal absorbs at or near those wavelengths.", "Sunlight (AM1.5G) offers 16.8 mA/cm² above the band gap of 1.91 eV, of which a film 500 nm thick on a mirror, with no reflection at its front, absorbs 4.8 by direct transitions. With only the radiative loss of a perfect absorber with that gap, a film's efficiency would be 7.0%. With so indirect a gap a real film also absorbs with a phonon's help, as silicon does, and could be far more efficient.", "Spin–orbit coupling, which is left out, narrows the least direct gap by an estimated 0.12 eV, and may move the onsets by as much.", "The remaining notes are on the crystal's structure and ground state.", "The ground state's band edges weren't searched for again with spin–orbit coupling, so its gap with that may be too wide."]}, "run_times": {"this_property": ["Our DFT code, HSE06 single point with band energies (12 atoms, 3×3×3 k-mesh, bands at 7 k-points): 4.7 min on 16 vCPUs (Intel Xeon).", "Our DFT code, r²SCAN+rVV10 single point with independent-particle optics (12 atoms, 36 k-points, 172 bands, k·p interpolation between the k-points): 3.3 min on 4 vCPUs (Intel Xeon).", "Our DFT code, r²SCAN+rVV10 single point with independent-particle optics (12 atoms, 36 k-points, 1 k-point for the optics, 41 empty bands): 73 s on 4 vCPUs (Intel Xeon).", "Together these used 94 vCPU-minutes."]}}